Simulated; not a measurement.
{"formula": "Pd(SO4)2", "space_group": "C2/m", "property": "lattice thermal conductivity", "of": {"temperature_K": 300}, "method": {"name": "the phonons' Boltzmann equation with three-phonon, four-phonon and isotope scattering, and wave-like tunnelling between branches, on forces from r²SCAN+rVV10", "program": "The DFT code, and phono3py 4.13, with our own scripts for the force constants, the four-phonon rates and the isotopes' scattering", "known_error": "In our test of r²SCAN+rVV10 near 300 K on 14 crystals of layers or chains, and none of molecules, it was typically a factor of 1.4 from the measured value, and mostly too high. Our first tests had four-phonon rates from the quartic constants alone. With this record's method, on r²SCAN's or r²SCAN+rVV10's forces from the DFT code, 68 crystals' conductivities near 300 K lay a median of 12% above their measured values, and missed them by a factor of 1.3 on average. Most of those have no molecular ion."}, "notes": ["The crystal is taken as perfectly ordered, and any mixing of its elements on one kind of site, as in a solid solution, would usually lower the conductivity, and greatly if their masses differ widely.", "The conductivity is a mean over directions, for the perfect lattice as it is at 0 K, whether or not that survives to this temperature.", "The force constants were fitted to the forces in 128 randomly displaced supercells, with Born charges found by perturbation theory with r²SCAN.", "Across weak bonds the value is the least sure: in three layered crystals, other random supercells moved it by 11 to 24%, and the ratio of the best direction to the worst by up to 37%.", "The strongest bonds set the cubic forces' share, which says little of a loosely held atom.", "The carriers' medians are weighted by the heat that each mode carries, and that of the free path needn't be the product of the other two. These medians follow whichever modes still carry the heat, so more scattering can raise them.", "The carriers' speed along a direction is only its part that way, and the figures that name no direction are of the mean.", "Branches are counted from the lowest at each wavevector.", "The phonons' mesh has 770 wavevectors, and a listed mode's share of the heat is that of all its equivalent wavevectors together. The modes nearest Γ also stand for the longer waves that the mesh misses, so their shares, and those of the lowest frequencies, depend on the mesh.", "Tunnelling between branches is in the conductivity, and is left out of the shares of the heat and of the medians.", "An element's sites are numbered in the order in which the structure lists them.", "Wavevectors q are in the reciprocal axes of the conventional cell.", "The remaining notes are on the crystal's structure and ground state.", "In our tests on compounds of Rh, Ir, Pd, Pt or Au with oxygen or a halogen, the gap in r²SCAN+rVV10 was typically 30 to 50% narrower than HSE06's, which may itself be too wide."], "caution": "The crystal's structure or ground state is in some doubt; see the notes after the results.", "values": {"conductivity_W_per_m_K": 6.3, "conductivity_by_axis_W_per_m_K": {"a": 2.0, "b": 0.74, "c": 17}, "principal_conductivities_W_per_m_K": [0.74, 1.4, 17], "isotopically_pure_conductivity_W_per_m_K": 6.3, "conductivity_in_100_nm_grains_W_per_m_K": 5.0, "conductivity_by_axis_within_one_100_nm_grain_W_per_m_K": {"a": 1.6, "b": 0.62, "c": 13}, "frequency_below_which_heat_is_carried_in_100_nm_grains_cm-1": {"50%": 88, "90%": 317}, "percent_of_heat_by_the_lowest_three_branches_in_100_nm_grains": 51, "lattice_thermal_diffusivity_mm2_per_s": 3.1, "isochoric_heat_capacity_MJ_per_m3_K": 2.05, "heat_carriers": {"median_free_path_nm": 16, "median_speed_km_per_s": 2.7, "median_lifetime_ps": 4.7, "percent_of_heat_capacity_that_carries_half_the_heat": 4.0}, "heat_carriers_along_the_best_direction": {"median_speed_km_per_s": 2.8, "median_lifetime_ps": 4.4, "percent_of_heat_capacity_that_carries_half_the_heat": 3.5}, "heat_carriers_along_the_worst_direction": {"median_speed_km_per_s": 1.1, "median_lifetime_ps": 6.1, "percent_of_heat_capacity_that_carries_half_the_heat": 0.72}, "frequency_below_which_heat_is_carried_cm-1": {"50%": 80, "90%": 299}, "percent_of_heat_by_frequency_cm-1": {"0 to 50": 32, "50 to 100": 30, "100 to 150": 12, "150 to 200": 5, "200 to 250": 5, "250 to 300": 5, "300 to 350": 4, "350 to 400": 1, "over 400": 5}, "percent_of_heat_by_branch": {"1": 13, "2": 16, "3": 29, "4": 11, "5": 5, "6": 3, "7 to 33": 22}, "modes_that_carry_the_most_heat": [{"branch": 3, "at": "q = (0, 0, 1/11)", "equivalent_wavevectors": 2, "frequency_cm-1": 41, "speed_km_per_s": 6.1, "lifetime_ps": 35, "percent_of_heat": 3.3}, {"branch": 3, "at": "q = (0, 1/7, 1/11)", "equivalent_wavevectors": 4, "frequency_cm-1": 44, "speed_km_per_s": 5.7, "lifetime_ps": 21, "percent_of_heat": 3.1}, {"branch": 3, "at": "q = (1/5, 0, −1/11)", "equivalent_wavevectors": 2, "frequency_cm-1": 42, "speed_km_per_s": 5.6, "lifetime_ps": 31, "percent_of_heat": 2.5}, {"branch": 3, "at": "q = (1/5, 1/7, −1/11)", "equivalent_wavevectors": 4, "frequency_cm-1": 45, "speed_km_per_s": 5.0, "lifetime_ps": 18, "percent_of_heat": 2.0}, {"branch": 2, "at": "q = (1/5, 0, 0)", "equivalent_wavevectors": 2, "frequency_cm-1": 16, "speed_km_per_s": 2.9, "lifetime_ps": 43, "percent_of_heat": 1.0}, {"branch": 3, "at": "q = (1/5, 1/7, −2/11)", "equivalent_wavevectors": 4, "frequency_cm-1": 81, "speed_km_per_s": 5.4, "lifetime_ps": 9.5, "percent_of_heat": 1.0}, {"branch": 3, "at": "q = (0, 1/7, 2/11)", "equivalent_wavevectors": 4, "frequency_cm-1": 82, "speed_km_per_s": 5.6, "lifetime_ps": 8.8, "percent_of_heat": 1.0}, {"branch": 3, "at": "q = (1/5, 1/7, 1/11)", "equivalent_wavevectors": 4, "frequency_cm-1": 49, "speed_km_per_s": 5.2, "lifetime_ps": 9.1, "percent_of_heat": 1.0}], "heat_capacity_weighted_anharmonic_linewidth_percent_of_frequency": 1.3, "cubic_forces_at_classical_thermal_displacements_percent_of_harmonic": 13, "four_phonon_percent_of_heat_carrying_phonons_scattering": 10, "tunnelling_percent_of_conductivity": 3}, "structure": {"cell": {"a": 9.518, "b": 6.59, "c": 4.55, "beta": 100.8}, "sites": [["Pd", "2a", 0, 0, 0], ["S", "4i", 0.1966, 0, 0.6576], ["O", "4i", 0.1748, 0, 0.321], ["O", "4i", 0.3467, 0, 0.7636], ["O", "8j", 0.115, 0.1754, 0.7654]], "relaxed_in": "r²SCAN+rVV10", "starting_structure": "a calculated one from the Alexandria database"}, "ground_state": {"method": "r²SCAN+rVV10", "program": "dft", "energy_above_hull_meV_per_atom": 0, "magnetic_order": "none"}, "notes_on_the_results": {"notes": ["The isotopes' scattering is by Tamura's formula, with each atom's density of modes from our own sum over 30,303 wavevectors, in place of phono3py's widths.", "The four-phonon rates are our own sum of the golden rule. Beside the quartic constants, their amplitude has the cubic ones in second order, which cancel much of the quartic term where stiff bonds swing.", "Resonances, which the three-phonon rates already count, are subtracted from the four-phonon ones, and a rate that then falls below zero is set to zero.", "The direction of the lowest principal value lies along b.", "The conductivity would be 14% higher without four-phonon scattering, and 15% lower in the relaxation-time approximation.", "Our own correction for the longest sound waves, which phono3py's mesh samples poorly, gives 7% of the conductivity.", "The grains' walls are taken to scatter every phonon. The conductivity in grains includes 0.19 W/(m K) of tunnelling, which was calculated again with the walls' scattering added to the modes' widths. The values by axis within one grain include tunnelling.", "By the fitted force constants, the lowest optical mode at Γ is 85 cm⁻¹, moving the atoms mostly along b, with 75% of its kinetic energy on O (46% on O2 and 23% on O3) and 25% on S; and the lowest mode of the waves that double the cell, at q = (1/2, 1/2, 0), is 22 cm⁻¹, with 42% of its kinetic energy on O (21% on O3 and 11% on O1), 37% on Pd and 21% on S. Under 40 cm⁻¹ the fit can be off by tens of cm⁻¹, and can hide a weak instability. A mode can be low because its atoms are heavy, so these shares needn't show which atom is held most loosely.", "A separate calculation of its harmonic spectrum, by frozen waves, found no imaginary mode at its own wavevectors.", "The remaining notes are on the crystal's structure and ground state.", "Learned potentials relaxed some other structures of this formula and put them higher, and DFT didn't calculate them, so one may still be lower."]}, "run_times": {"this_property": ["Drawing of randomly displaced supercells: 2 s on 4 vCPUs (AMD EPYC).", "r²SCAN+rVV10 single point, 120 runs: from 6 s (55 atoms, 2×2×2 k-mesh) to 14 s (55 atoms, 16 k-points) on 16 vCPUs (AMD EPYC), summing to 18 min.", "r²SCAN+rVV10 single point, 12 runs (33 atoms, 12 k-points): 11 to 18 s each on 4 vCPUs (AMD EPYC), summing to 2.8 min.", "r²SCAN DFPT permittivity and Born charges with their ground state (11 atoms, 105 k-points, further k-points of its own for the field's response): 18 s on 16 vCPUs (AMD EPYC).", "phono3py and our own script, phonon Boltzmann transport with three-phonon scattering and randomly sampled four-phonon processes, after a fit of force constants to given forces (11 atoms, 770 three-phonon q-points): 12 min on 16 vCPUs (Intel Xeon).", "Together these used 8.1 vCPU-hours."]}}